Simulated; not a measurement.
{"formula": "Sm2Ti2O7", "space_group": "Fd-3m", "property": "effective masses", "method": {"name": "r²SCAN without spin–orbit coupling or phonons, as the bare bands' conductivity masses, averaged over each edge's carriers at 300 K", "program": "Our DFT code and BoltzTraP2 26.3.1", "known_error": "We have no test with 4f electrons in the core, and in our tests against HSE06 with spin–orbit coupling, r²SCAN's mean masses were 8% off for the electrons of 12 semiconductors and 13% off for the holes of nine, which were mostly too light."}, "notes": ["The distance to the next band is the least at one k-point, among the states within 0.1 eV of the edge.", "Real 4f levels, which are left out, can lie within the gap, and then take the place of a band edge.", "The remaining notes are on the crystal's structure and ground state.", "A real form can lie above another if it is made at high pressure or temperature. DFT can also misrank two forms, as r²SCAN puts rutile above anatase, and hcp Co above bcc.", "Sm is calculated as trivalent, with its 4f electrons held in the core, so their moment and levels are left out. Its PAW file is pslibrary's, regenerated with an added f projector that was set by agreement with VASP.", "Sm's empty 4f level may really lie below the conduction band, and narrow the gap.", "The gap in r²SCAN is usually too narrow, unless a real 4f level lies inside it."], "structure": {"origin_choice": 2, "cell": {"a": 10.231}, "sites": [["Sm", "16c", 0, 0, 0], ["Ti", "16d", 0.5, 0.5, 0.5], ["O", "8a", 0.125, 0.125, 0.125], ["O", "48f", 0.4235, 0.125, 0.125]], "relaxed_in": "r²SCAN", "starting_structure": "a calculated one from the Materials Project"}, "values": {"electron_mass_mₑ": 1.2, "electron_density_of_states_mass_mₑ": 1.7, "effective_density_of_conduction_states_at_300_K_per_cm3": 5.7e+19, "conduction_bottom_at": "Γ", "distance_to_the_next_conduction_band_eV": 0.0, "hole_mass_mₑ": 1.4, "hole_density_of_states_mass_mₑ": 5.8, "effective_density_of_valence_states_at_300_K_per_cm3": 3.5e+20, "valence_top_at": "X", "distance_to_the_next_valence_band_eV": 0.0}, "ground_state": {"method": "r²SCAN", "program": "our DFT code", "energy_above_hull_meV_per_atom": 28, "magnetic_order_without_4f_moments": "none"}, "notes_on_the_results": {"notes": ["Two bands meet at the conduction bottom.", "Two bands meet at the valence top.", "The remaining notes are on the crystal's structure and ground state.", "The crystal lies 28 meV per atom above another structure of this formula, one built by analogy with a form of Tm₂Ti₂O₇, in space group P2_1."]}, "run_times": {"this_property": ["Our DFT code, r²SCAN single point with band energies, 2 runs (22 atoms, 4×4×4 k-mesh): 8 s (bands at 1 k-point) and 16 s (bands at 16 k-points) on 4 vCPUs (AMD EPYC).", "Our DFT code, r²SCAN single point with band energies, 5 runs (22 atoms, 4×4×4 k-mesh): from 7 s (bands at 38 k-points) to 24 s (bands at 320 k-points) on 16 vCPUs (AMD EPYC), summing to 77 s.", "BoltzTraP2, band interpolation and Boltzmann transport (22 atoms, 14 bands, 299 irreducible k-points): 14 s on 4 vCPUs (AMD EPYC).", "Together these used 23 vCPU-minutes."]}}